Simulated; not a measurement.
{"formula": "Y7SiSe5", "space_group": "Cmcm", "property": "orbital make-up of the electronic states", "method": {"name": "r²SCAN, with Löwdin's projections of the states", "program": "our DFT code", "known_error": "In our tests on 61 crystals, our DFT code and VASP agreed within 0.05 eV on a centre and 1 point on a share nine times in ten, but another choice of orbitals often changes a share by 10 to 60% of itself, and typically moves a centre by 0.1 eV, or by 0.3 for an early metal's d and 0.7 for a metal's p."}, "notes": ["Our DFT code projects the states on free atoms' orbitals, made orthogonal by Löwdin's method, and our own script averages over energy, so counts and shares are approximate.", "A shell's centre is the mean energy of the middle 80% of its filled states, over all its element's atoms, and its marks are the means around their 10% and 90% points. Its count includes its share of the bonds, so a formally empty shell has one too.", "Energies are from the Fermi level, and states are counted down to −17 eV. A shell may have gaps between its marks, so its centre is a mean and needn't be a level. Weight in a distant band can pull a mark far out, and the centre too.", "Densities of states are of both spins, and are converged to about 5%, except beside narrow peaks and in dips. Those at the Fermi level are averaged over about 0.1 eV, so beside a steep edge they take in its tail.", "The rest of the states lies in shells that aren't named, such as most elements' outer s, or in no orbital, as between the atoms. Most metals' empty p shells aren't projected on, so their neighbours' counts and shares take in part of that weight.", "The d shell of Y is wide enough to take in part of the neighbours' states, so its weight in the filled states and at the Fermi level can be too high.", "These states are calculated without spin–orbit coupling, which would split Se 4p."], "structure": {"cell": {"a": 4.044, "b": 13.269, "c": 23.954}, "sites": [["Y", "4c", 0, 0.4618, 0.25], ["Y", "8f", 0, 0.0969, 0.6214], ["Y", "8f", 0, 0.1934, 0.1817], ["Y", "8f", 0, 0.3614, 0.5381], ["Si", "4c", 0, 0.8078, 0.25], ["Se", "4a", 0, 0, 0], ["Se", "8f", 0, 0.2769, 0.0719], ["Se", "8f", 0, 0.4493, 0.6437]], "relaxed_in": "r²SCAN", "starting_structure": "a calculated one from the Alexandria database"}, "values": {"filled_shells": {"Y 4d": {"electrons_per_atom": 2.1, "centre_eV": -2.97, "lower_mark_eV": null, "upper_mark_eV": -0.2}, "Si 3p": {"electrons_per_atom": 3.2, "centre_eV": -2.22, "lower_mark_eV": -2.9, "upper_mark_eV": -1.3}, "Se 4p": {"electrons_per_atom": 4.6, "centre_eV": -5.01, "lower_mark_eV": -6.1, "upper_mark_eV": -4.0}}, "states_at_the_fermi_level_per_eV_per_atom": 0.48, "mean_states_per_eV_per_atom_in_ranges_from_the_fermi_level": {"−1.5 to 0 eV": 0.38, "−0.3 to 0 eV": 0.58, "0 to 0.3 eV": 0.59, "0 to 1.5 eV": 0.61}, "shares_at_the_fermi_level_percent": {"Y 4d": 84, "Se 4p": 5, "Si 3p": 1, "the rest": 10}, "states_at_the_fermi_level_per_eV_per_atom_of_its_element": {"Y 4d": 0.76, "Si 3p": 0.073, "Se 4p": 0.061}}, "ground_state": {"method": "r²SCAN", "program": "our DFT code", "energy_above_hull_meV_per_atom": 59, "magnetic_order": "none"}, "notes_on_the_results": {"notes": ["Part of Y 4d lies far down, among the s bands, which pull its lower mark down to −9.1 eV, so that isn't given as a value.", "Within 1.5 eV of the Fermi level the density of states, per eV and atom and averaged over about 0.1 eV, is highest (0.93) at +1.25 eV. Within 1.5 eV of the Fermi level it is lowest (0.11) at the lower end of that range."]}, "run_times": {"this_property": ["Our DFT code, r²SCAN single point with density of states (26 atoms, 243 k-points, 867-point k-mesh for the density of states): 4.8 min on 16 vCPUs (Intel Xeon)."]}}